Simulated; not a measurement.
{"fragment": "Si3H8", "formula": "Si3H8", "covered_by": "F*, 8 in the cell, or 5.1 a nm²", "face": "IrSi(011)", "about": "Part of a network of reactions for the thermal atomic layer deposition of IrSi on itself. The slab was cut from the crystal at rev-vdW-DF2's lattice (a = 5.556, b = 3.295, c = 6.265 Å), and is 7.4 Å thick, with its lowest 50% of atoms held and Si outermost. In rev-vdW-DF2 it had the lowest surface energy, by only 1 to 3%, of 38 endings of 9 low-index faces that aren't polar, each in its smallest cell, at chemical potentials midway between those of the film's equilibria with its two neighbouring solids. In rev-vdW-DF2's tests of this slab with Cl, CO and an adatom, a finer k-mesh than the energies' moved an energy of adsorption by up to 0.03 eV (1.6%), and more held layers by 0.07 eV (4.1%), where the percentages are of those energies' mean size.", "method": "Plane-wave PAW DFT in our DFT code. rev-vdW-DF2 made the structures and vibrations, from starts that learned potentials proposed, and r²SCAN+rVV10, optB88-vdW and RPBE are single points on those structures. optB88-vdW is close kin to rev-vdW-DF2, so their agreement shows little. RPBE has no dispersion, so it binds large fragments too weakly, to the slab and to each other. A star marks what is adsorbed. Energies are electronic, with no zero-point energy unless they say so. PET-MAD ran with D3 dispersion. The slab is Ir48Si48, with its lowest 48 atoms held, in a cell of 1.57 nm² by 27.5 Å, with a dipole correction. Its k-mesh is 2×2 shifted for structures and 2×2 shifted for energies, which are extrapolated from a Gaussian smearing of 0.2 eV. Each energy had a search for lower electronic states. rev-vdW-DF2's also tested for a magnet, and the other methods have spin only where it found one. In a bond or a structure the slab's atoms are marked (s) and the layer's (l), and z is from the slab's highest atom under the layer alone. Atoms count as bonded within 1.22 times the sum of their covalent radii plus 0.1 Å, and hollows of different stacking aren't told apart. Wavenumbers are with the slab held still, so by the reduced mass the stretch of a bond to one of its atoms is too low, by up to about half where that atom is much the lighter. The layer is held still too, so the stretch of a heavy atom's bond to one of its light atoms can be several times too low. The layer's copies are spectators, and whatever the equation names is added to them. Every structure has that same count, which stay whole on the slab but are arranged anew, and its energy is taken against the layer alone, as its own search arranged it, which needn't be the lowest way. What is added can squeeze the spectators into the rest of a small cell, which can cost more than on a wide face at this coverage. Only a metal atom that is added, bare or in a complex, may bond to spectators, and not if one of its ligands is their like. Any other bond to one counts as another species, and so as another step. Whether such a layer would form, or last at a process's temperature, isn't tested here.", "the_layer_alone_in_rev-vdW-DF2": {"copies_by_their_bonds": {"F to 1 Si": 8}}, "known_errors": ["Against 9 binding energies of H, O and small molecules on Ru, Rh and Ir, derived from measurements, the mean absolute error was 0.33 eV (29% of the mean size) in rev-vdW-DF2, 0.49 (43%) in r²SCAN+rVV10, 0.33 (29%) in optB88-vdW and 0.29 (25%) in RPBE. In rev-vdW-DF2, all of them were too strong. RPBE's error is mostly that of NH₃ and two alkanes, which it binds too weakly or not at all. In rev-vdW-DF2, 7 differences between them of over 0.2 eV (0.61 on average) were 25% off, and 100% had the right sign. So rev-vdW-DF2 missed our pass mark (0.2 eV and 25%, with differences under 50% off and 85% right in sign). Trends between faces are barely tested. No measured case had a halogen, a precursor or a large ligand, or was on Mo or a compound.", "That check is of clean faces. Among spectators only two values were checked, water's binding among O on Ru and CO's barrier to burning among O on Rh (with 0.44 of a layer, against the measured 0.5), and the mean absolute error was 0.18 eV (20% of the mean size) in rev-vdW-DF2, 0.33 (37%) in r²SCAN+rVV10, 0.18 (21%) in optB88-vdW and 0.27 (30%) in RPBE. These are too few for a pass.", "A lower arrangement may exist. A fragment that is no step's reactant has seldom had such a start.", "Of 161 random states and tops on covered faces, a search twice as long from another seed found one lower by over 0.1 eV for 29 (18%), by 1.12 eV at most, and only a higher one for 25. It found one for 1 of the 2 that had none.", "In 14 random cases with no spin in the narrower cells, VASP's r²SCAN+rVV10 gave the saddles' heights over their two ends within 0.008 eV of this program's on average (1.0% of their mean size), and 0.04 eV at worst."], "search": "The learned potential PET-MAD relaxed 56 starts, and then 32 changes to the lowest. The starts brought the free molecule down onto the layer or into a hole in it, or took its poses from the clean face, so a lower form may lie behind a barrier. Some were set aside, as it broke up (13 starts); a spectator rose out of contact with the slab (9 starts); one of the slab's atoms left its site (2 starts); it bonded to a spectator (1 start). Another learned potential relaxed the lowest again. DFT relaxed 4 of the proposed structures.", "reaction": "Si3H8(g) → Si3H8*", "its_energy_eV": {"covered": {"rev-vdW-DF2": -0.93, "r²SCAN+rVV10": -1.0, "optB88-vdW": -1.03, "RPBE": 0.29, "range": "1.32 eV, 162% of their mean size (0.10 eV without RPBE)", "signs": "differ, but only by RPBE's"}}, "in_rev-vdW-DF2": {"bonded": "H to 1 Ir (×2)", "bonds_to_the_slab_Å": {"H2–Ir(s)": [1.91], "H7–Ir(s)": [1.96]}, "own_bonds_Å": {"Si1–H2": 1.57, "Si1–H3": 1.49, "Si1–H4": 1.49, "Si1–Si5": 2.37, "Si5–H6": 1.49, "Si5–H7": 1.58, "Si5–Si8": 2.35, "Si8–H9": 1.49, "Si8–H10": 1.5, "Si8–H11": 1.49}, "bader_charge_e": 0.3, "bader_charges_e": {"Si1": 1.86, "Si5": 1.11, "Si8": 2.12}, "work_function_eV": {"the_layer_alone": 6.68, "with_it": 5.92}, "wavenumbers_cm-1": "51 58 82 101 116 144 166 181 252 366 392 408 442 462 506 555 619 671 744 769 808 839 907 910 916 1648 1780 2144 2174 2177 2191 2198 2202", "to_the_nearest_spectators_Å": ["H6–F(l) 2.32", "Si5–F(l) 2.94", "Si1–F(l) 3.27"], "structure_Å": "Si1 0.00 0.00 2.52; H2 -0.15 0.53 1.04; H3 1.43 0.26 2.85; H4 -0.91 0.84 3.34; Si5 -0.64 -2.28 2.59; H6 -2.10 -2.32 2.86; H7 -0.48 -2.95 1.17; Si8 0.54 -3.56 4.17; H9 1.96 -3.75 3.76; H10 0.48 -2.79 5.45; H11 -0.16 -4.86 4.35; Ir(s) -0.44 1.17 -0.73; Ir(s) -0.02 -3.23 -0.71; F(l) -4.04 -2.53 1.59; F(l) 2.11 -2.00 1.59; F(l) -2.98 1.00 1.61"}, "notes": ["So that value says nothing of the layer's effect, and isn't given."], "doubts": ["Some of these results are doubtful; see the notes after them."], "notes_on_the_results": {"doubts": ["In rev-vdW-DF2 2 of 4 starts of Si3H8* didn't stay as they were. The lowest of those became SiH3SiH2SiH2* + H*, 0.50 eV below the given state, which may be short-lived.", "On PET-MAD 23 of 56 starts of Si3H8* broke up, so it may split where it reaches the slab, as most of those starts put it in a ready hole in the layer. Its state is only the lowest that stayed whole."]}, "run_times": ["a search for a fragment's layers with the learned potential PET-MAD (120 atoms): 2,787 s on 16 vCPUs (AMD EPYC).", "anneals by molecular dynamics, and relaxations with a learned potential, and not DFT (104 atoms): 129 s on one shared H100.", "relaxations with a learned potential, and not DFT, 2 runs (104 to 115 atoms): 2 s each on one shared H100.", "rev-vdW-DF2 relaxation of a slab in our DFT code, 5 runs (104 to 115 atoms): 118 to 993 s each on 16 vCPUs (AMD EPYC, Intel Xeon).", "rev-vdW-DF2 single point on a slab in our DFT code, with a search for lower electronic states, 4 runs (104 to 115 atoms): 58 to 383 s each on 16 vCPUs (AMD EPYC, Intel Xeon).", "a search for a fragment's poses with the learned potential PET-MAD (107 atoms): 722 s on 16 vCPUs (AMD EPYC).", "a search for a fragment's poses among spectators with the learned potential PET-MAD (115 atoms): 641 s on 16 vCPUs (Intel Xeon).", "r²SCAN+rVV10 single point on a slab in our DFT code, with a search for lower electronic states, 2 runs (104 to 115 atoms): 224 to 242 s each on 16 vCPUs (AMD EPYC, Intel Xeon).", "optB88-vdW single point on a slab in our DFT code, with a search for lower electronic states, 2 runs (104 to 115 atoms): 42 to 88 s each on 16 vCPUs (AMD EPYC, Intel Xeon).", "RPBE single point on a slab in our DFT code, with a search for lower electronic states, 2 runs (104 to 115 atoms): 35 to 39 s each on 16 vCPUs (AMD EPYC, Intel Xeon).", "rev-vdW-DF2 force constants of an adsorbate by finite differences in our DFT code, 2 runs (115 atoms): 589 to 790 s each on 16 vCPUs (AMD EPYC)."]}